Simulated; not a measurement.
{"formula": "Sn2OClF", "space_group": "Cmme", "property": "Mössbauer parameters", "of": {"nucleus": "119Sn"}, "method": {"name": "r²SCAN", "program": "dft", "known_error": "In our tests its isomer shifts missed 27 measured ones by 0.12 mm/s on average, and its splittings were typically a quarter off, and too large for tin(II)."}, "notes": ["The parameters are for atoms at rest. Velocities are for the γ ray of 23.87 keV. The splitting has the sign of eQVzz, for the excited level's tabulated quadrupole moment Q of −132 mb (Stone, IAEA, INDC(NDS)-0833, 2021).", "The isomer shift is against CaSnO₃ or SnO₂, from the density at the nucleus by a straight line that is fitted to the measured shifts of 27 sites. How well it ranks similar crystals hasn't been tested.", "Spin–orbit coupling is left out, which can move the gradients at and beside Sn. In our tests it moved some heavy elements' by next to nothing, and Bi's in Bi₂Se₃ by over half.", "The remaining notes are on the crystal's structure and ground state.", "The gap in r²SCAN is typically 20 to 30% too narrow, by our tests."], "values": {"sites": {"Sn": {"isomer_shift_mm_per_s": 3.87, "quadrupole_splitting_mm_per_s": 1.73, "Vzz_1e21_V_per_m2": -19.8, "asymmetry": 0.56, "Vzz_axis": "at 39° to its shortest bond (to O)"}}}, "structure": {"cell": {"a": 5.621, "b": 12.229, "c": 5.664}, "sites": [["Sn", "8m", 0, 0.1023, 0.217], ["O", "4a", 0.25, 0, 0], ["Cl", "4g", 0, 0.25, 0.7882], ["F", "4b", 0.25, 0, 0.5]], "relaxed_in": "r²SCAN", "starting_structure": "a calculated one, made by putting other elements into a structure from the Materials Project or the Crystallography Open Database and relaxing it with the learned potential PET-OMat"}, "ground_state": {"method": "r²SCAN", "program": "dft", "energy_above_hull_meV_per_atom": 39, "magnetic_order": "none"}, "notes_on_the_results": {"notes": ["By Löwdin's projections, Sn's valence shell holds 1.81 s and 1.26 p electrons, of which the p orbital along the axis of Vzz holds 0.53 electrons, and the two across it 0.37 each on average. These counts move charge from anions to cations, so they compare only between sites with like neighbours, and to about 0.03 electron. In our tests an imbalance of under 0.2 electron followed the gradient poorly. In a few test crystals an s electron was worth about +3.6 mm/s of shift, and a p electron −0.4."]}, "run_times": {"this_property": ["r²SCAN single point with electric field gradients (10 atoms, 200 k-points): 12 s on 4 vCPUs (Intel Xeon).", "r²SCAN single point (10 atoms, 200 k-points): 27 s on 4 vCPUs (Intel Xeon).", "Together these used 2.6 vCPU-minutes."]}}